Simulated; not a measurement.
{"formula": "Fe2Ni8Al", "space_group": "C2/m", "property": "magnetocrystalline anisotropy and orbital moments", "method": {"name": "r²SCAN with spin–orbit coupling, in the projected form, by second variation, summed by tetrahedra", "program": "dft", "known_error": "On 20 ferromagnetic metals in our tests, given their measured structures and orders, it had the measured easy direction for 16 and the anisotropy constant within a factor of two for 10, but another order can reverse its sign. r²SCAN has no unique form for spins that can tilt. On 60 random magnets with small cells, in the DFT code but with smearing, older PAW data and coarser k-meshes, the spin–orbit part in its multicollinear form, which we trust less, differed from the projected form's by a median of 21%, and had the other sign for 6. In the projected form, second variation came within 10% of self-consistent runs for 56 of the 58 of those that had both."}, "notes": ["The anisotropy field is 2K/M, the magnetic hardness is √(K/μ₀M²), and the bound on the energy product is for a coercivity as large as that field.", "The anisotropy is for 0 K, and includes the dipolar energy. We haven't tested the orbital moments against measurements.", "An element's sites are numbered as they come in the structure.", "The remaining notes are on the crystal's structure and ground state.", "r²SCAN puts the magnetic metals Cr, Fe and Co too low in energy beside many of their compounds, so one that has been made can seem unstable, most of all where that element is among its competing phases.", "r²SCAN can give a metal moments that are too large, or that the real one lacks, and can choose the wrong order."], "values": {"anisotropy_constant_MJ_per_m3": 0.17, "anisotropy_energy_meV_per_magnetic_atom": 0.013, "easy_axis": "[1 0 −0.81]", "hard_axis": "[104]", "direction_is_clear_of_the_k_point_error": true, "anisotropy_field_T": 0.43, "magnetic_hardness_parameter": 0.46, "bound_on_the_energy_product_kJ_per_m3": 195, "spin_magnetisation_T": 1.0, "orbital_moments_μB": {"spins along [1 0 −0.81]": {"Fe": 0.055, "Ni1": 0.041, "Ni2": 0.042, "Ni3": 0.037, "Ni4": 0.038}, "spins along b": {"Fe": 0.052, "Ni1": 0.04, "Ni2": 0.035, "Ni3": 0.033, "Ni4": 0.031}}}, "structure": {"cell": {"a": 12.663, "b": 3.54, "c": 5.589, "beta": 105.85}, "sites": [["Fe", "4i", 0.2737, 0, 0.3525], ["Ni", "4i", 0.0922, 0, 0.4579], ["Ni", "4i", 0.1813, 0, 0.9096], ["Ni", "4i", 0.3612, 0, 0.814], ["Ni", "4i", 0.4548, 0, 0.2773], ["Al", "2a", 0, 0, 0]], "relaxed_in": "r²SCAN", "starting_structure": "a calculated one from the Alexandria database"}, "ground_state": {"method": "r²SCAN", "program": "dft", "energy_above_hull_meV_per_atom": 55, "magnetic_order": "ferromagnetic"}, "notes_on_the_results": {"notes": ["Spin–orbit coupling is added to the collinear state by second variation. In r²SCAN the spin moments within atomic spheres are Fe 3.07, Ni1 0.71, Ni2 0.65, Ni3 0.60, Ni4 0.53, Al −0.05 μB. The magnetic atoms are taken to be those of Fe, Ni1, Ni2, Ni3 and Ni4.", "The easiest direction is [1 0 −0.81]. Spins along b cost 0.0128 meV per magnetic atom more, and along [104], the hardest, 0.0457. The barrier between the first two is K = 0.170 MJ/m³, to within about 0.018 from the k-points and how they are summed.", "In meV per magnetic atom, the energy along b less that along [1 0 −0.81] is made of +0.0167 from spin–orbit coupling in second variation with smearing, +0.0027 from removing the smearing and −0.0067 from the dipolar fields between the atoms (without a sample's shape). Half the change in each element's spin–orbit energy is Fe −0.0005, Ni +0.0170, Al +0.0001. That splits what two elements cause together equally between them, and would add up to the first part if second order were exact.", "Orbital moments are means over a site's atoms, projected on orthogonalised (Löwdin) atomic orbitals, in second variation, and positive where parallel to the atom's spin.", "The dipolar part is summed over the spin density of the run without spin–orbit coupling. It leaves out each atom's field on itself, taking an atom to be all the points that lie nearest to it. With touching spheres as the atoms, it would be −0.0066 meV per magnetic atom, in place of −0.0067.", "In its projected form, r²SCAN sees the spin density only along the direction that is being tested, so a tilt of the spins away from that direction has no exchange field.", "The finest k-mesh has 3,240 points. The directions' energies are summed on it by tetrahedra, which have no smearing but converge more slowly with the k-mesh. The density, the spin and orbital moments and the elements' shares have a Gaussian smearing of 0.1 eV. The PAW data and the cutoff, of 561 eV, are the defaults of the DFT code."]}, "run_times": {"this_property": ["r²SCAN single point (11 atoms, 405 k-points, spin-polarised): 42 s on 8 vCPUs (Intel Xeon).", "NumPy and SciPy, dipolar sum over the spin density: 7 s on 8 vCPUs (Intel Xeon).", "r²SCAN single point with force-theorem magnetic anisotropy, continued from the converged state (11 atoms, 405 k-points, 3,240-point k-mesh for the non-self-consistent bands, spin-polarised): 6.9 min on 8 vCPUs (Intel Xeon).", "Together these used 62 vCPU-minutes."]}}